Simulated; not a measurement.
{"series": "A vacancy on N's site in InN, at each charge, as a scatterer of heat", "what_changes": "the charge", "about": "These values are gathered from the members' own records, and the series may have further members that aren't given here. A pair of members is compared in the methods that have both. The methods disagree on it if two put it in opposite orders, each by more than any stated margin, and it's otherwise too close to tell if one is within that margin. Signs are counted likewise. A percentage is null where the mean size is within the margin. Agreement between methods doesn't show that they're right.", "quantities": [{"quantity": "the thermal resistivity that 1e20 defects per cm³ add at 300 K, in m K/kW", "methods_and_checks": ["Each value is from VASP's force constants in that method, our T-matrix for one defect, and phono3py's Boltzmann equation, with our own sum over the three lowest branches. HSE06 and PBEsol take part of their force constants from r²SCAN, so the three aren't independent. Scattering by free carriers is left out, and for dopants that give them the measured added resistivity is typically four times r²SCAN's. For other impurities r²SCAN's is typically off by a factor of 1.6, either way. Both missed our pass mark of 1.5. Defects nearly always lower the conductivity, so the tally of signs says little here."], "members": [{"member": "a charge of +3", "r²SCAN": 18.4, "HSE06": 16.6, "PBEsol": 19.0}, {"member": "a charge of +1", "r²SCAN": 18.0, "HSE06": 16.2, "PBEsol": 18.6}], "agreement": {"all methods": {"on_each_member's_sign": {"agree": 2, "disagree": 0}, "on_each_pair's_order": {"agree": 1, "disagree": 0}}, "HSE06 against r²SCAN": {"on_each_member's_sign": {"agree": 2, "disagree": 0}, "on_each_pair's_order": {"agree": 1, "disagree": 0}, "mean_difference": -1.8, "mean_absolute_difference_as_percent_of_the_mean_size": 9.9, "mean_absolute_difference_in_changes_between_members_as_percent_of_their_mean_size": 0.0}, "PBEsol against r²SCAN": {"on_each_member's_sign": {"agree": 2, "disagree": 0}, "on_each_pair's_order": {"agree": 1, "disagree": 0}, "mean_difference": 0.6, "mean_absolute_difference_as_percent_of_the_mean_size": 3.3, "mean_absolute_difference_in_changes_between_members_as_percent_of_their_mean_size": 0.0}}}, {"quantity": "the fall in the conductivity, as a mean over directions, at 300 K with 1e20 defects per cm³, in per cent", "methods_and_checks": ["Each value is from VASP's force constants in that method, our T-matrix for one defect, and phono3py's Boltzmann equation, with our own sum over the three lowest branches. HSE06 and PBEsol take part of their force constants from r²SCAN, so the three aren't independent. Scattering by free carriers is left out, and for dopants that give them the measured added resistivity is typically four times r²SCAN's. For other impurities r²SCAN's is typically off by a factor of 1.6, either way. Both missed our pass mark of 1.5. Defects nearly always lower the conductivity, so the tally of signs says little here."], "members": [{"member": "a charge of +3", "r²SCAN": 67.6, "HSE06": 68.0, "PBEsol": 67.4}, {"member": "a charge of +1", "r²SCAN": 67.2, "HSE06": 67.4, "PBEsol": 66.9}], "agreement": {"margin": 1.0, "all methods": {"on_each_member's_sign": {"agree": 2, "disagree": 0}, "on_each_pair's_order": {"agree": 0, "disagree": 0, "too_close_to_tell": 1}}, "HSE06 against r²SCAN": {"on_each_member's_sign": {"agree": 2, "disagree": 0}, "on_each_pair's_order": {"agree": 0, "disagree": 0, "too_close_to_tell": 1}, "mean_difference": 0.3, "mean_absolute_difference_as_percent_of_the_mean_size": 0.4, "mean_absolute_difference_in_changes_between_members_as_percent_of_their_mean_size": null}, "PBEsol against r²SCAN": {"on_each_member's_sign": {"agree": 2, "disagree": 0}, "on_each_pair's_order": {"agree": 0, "disagree": 0, "too_close_to_tell": 1}, "mean_difference": -0.25, "mean_absolute_difference_as_percent_of_the_mean_size": 0.4, "mean_absolute_difference_in_changes_between_members_as_percent_of_their_mean_size": null}}}]}